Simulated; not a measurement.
{"material": "Cmcm ZrSi₂(010) on P2₁2₁2 Pd₇Se₄(100)", "family": "joints between two conductors", "design": {"substrate": "Pd7Se4", "film": "ZrSi2", "fit": 1}, "method": "One abrupt interface between two stoichiometric slabs in vacuum, at 0 K, with the film strained to the substrate. Indices are on the axes of each space group's standard setting. Each crystal was relaxed beforehand in r²SCAN+rVV10 in VASP. The learned potential PET-MAD ranked its faces and endings, and with D3 chose the arrangement, and but for magnetic metals and some other magnets set the film's thinning and inner displacements and each slab's far face, which DFT holds as they are. r²SCAN+rVV10 in our DFT code (PAW, 480 eV, dipole correction) relaxed up to 6 Å on each side of the interface, and the same atoms of each slab alone, for up to three pairs of endings. The values are those of the pair with the highest work of separation less the cost of its two cuts, which is the potential's less what the bare slabs gain in DFT.", "check_against_measurements": {"summary": "The works were compared with published values for 30 pairs. The 6 pairs of solid elements, whose values rest on estimated surface energies, were 0.27 J/m² off (root mean square), but the 24 of a metal on a carbide, nitride or boride, mostly measured as liquid drops and then raised by 28% (the median by which the solid metals' calculated surface energies exceed their liquids' measured surface tensions), were 1.3 J/m² too high on average, and their differences hardly beat predicting none (1.15 against 1.26 J/m²). The work functions of 41 faces, nearly all of elements, were 0.31 eV off, and 0.11 eV too low on average. Works between other compounds, and the distance, are unchecked. About a fifth of the library was added after this comparison: most of its magnets, ordered alloys and semimetals, every crystal of over 24 atoms, and those with Pr, Nd or a noble gas.", "properties": {"work of separation": {"bar": "missed, with an error in a change of 1.18 J/m², against a bar of 0.45 and 1.44 for predicting no change", "least_change_taken_as_resolved": "1.45 J/m²"}, "contact potential": {"bar": "missed, with an error in a change of 0.41 eV, against a bar of 0.30 and 0.82 for predicting no change", "least_change_taken_as_resolved": "0.45 eV"}}}, "warnings": ["Nothing tests how far the two crystals would react in time, or whether this interface could be grown. Other faces, endings or oxygen contents can give very different values."], "caution": "Some of these results are doubtful; see the notes after them.", "substrate": {"formula": "Pd7Se4", "space_group": "P2_12_12", "lattice_lengths_A": [6.988, 10.298, 5.315], "face": "(100)", "cells_in_the_ending": 1, "outer_planes_before_relaxing": "PdSe, Pd₂ at 0.6 Å, PdSe₂ at 1.3 Å, Pd₂ at 2.1 Å", "on_the_relaxed_bare_face": "each element's outermost atom lies at a depth of 0.0 Å for Se and 1.1 Å for Pd", "bare_work_function_eV": 5.14}, "film": {"formula": "ZrSi2", "space_group": "Cmcm", "lattice_lengths_A": [3.682, 14.811, 3.664], "face": "(010)", "cells_in_the_ending": 1, "outer_planes_before_relaxing": "Zr, Si at 0.8 Å, Si at 2.3 Å", "on_the_relaxed_bare_face": "each element's outermost atom lies at a depth of 0.0 Å for Si and 0.6 Å for Zr", "note": "The lattice lengths are the unstrained crystal's, and the bare levels the strained film's.", "bare_work_function_eV": 4.22}, "fit": "4 cells of ZrSi₂(010) on 1 of Pd₇Se₄(100), with [101] along [001], in 54.7 Å² and 92 atoms; the film is strained by +2.4% and −0.9% in the plane and −0.3% along its normal", "values": {"work_of_separation_J_per_m2": 3.31, "shortest_distance_across_A": 2.3, "contact_potential_eV": -0.92}, "standard_errors": {"contact_potential_eV": 0.22}, "definitions": {"work_of_separation_J_per_m2": "The energy to part the interface into two relaxed slabs, with the film still strained.", "shortest_distance_across_A": "The shortest distance between an atom of the substrate and one of the film.", "contact_potential_eV": "The film's work function less the substrate's, on the bare faces that join.", "standard_errors": "Rough allowances for tied endings, a field in a slab, charge in r²SCAN's bands or a semimetal's gap on the k-mesh. They aren't statistical, and leave out the method's own error."}, "search": ["the learned potential PET-MAD, with D3's dispersion, relaxed 96 placings of 9 pairs of endings, and has a work of separation of 3.38 J/m² for this one", "Pd₇Se₄ ends, before relaxing and in one cell of its face, in PdSe, Pd₂ at 0.6 Å, PdSe₂ at 1.3 Å, Pd₂ at 2.1 Å", "ZrSi₂ ends, before relaxing and in one cell of its face, in Zr, Si at 0.8 Å, Si at 2.3 Å"], "other_endings": ["in the same DFT with Pd₇Se₄ ending in Pd, PdSe at 0.9 Å, Pd₂ at 1.4 Å, PdSe₂ at 2.2 Å, which ranks 0.00 J/m² behind: contact potential −0.48 eV and work of separation 3.31 J/m², with a bare work function of 4.70 eV for Pd₇Se₄ and Si–Pd nearest across (its joined cell's furthest atom, of Se, moved 1.10 Å; less sure, for a rearranged bare slab)", "in the same DFT with Pd₇Se₄ ending in Pd, PdSe at 0.9 Å, Pd₂ at 1.4 Å, PdSe₂ at 2.2 Å and ZrSi₂ ending in Si₂, Zr at 2.1 Å, Si at 2.9 Å, which ranks 0.16 J/m² behind: contact potential +0.48 eV and work of separation 3.21 J/m², with a bare work function of 4.70 eV for Pd₇Se₄, a bare work function of 5.18 eV for ZrSi₂ and Si–Pd nearest across (its joined cell's furthest atom, of Pd, moved 1.16 Å; less sure, for the start of a reaction or of mixing)", "another pair of endings ties with the first, in this ranking or in the potential's alone, so its values could have come first"], "bonding": "shortest distance across 2.30 Å (Si–Pd, the film's atom first); contacts within 1.17 times their covalent radii and 0.7 Å of both atoms' shortest: Si–Pd 7.3 per nm² at 2.30–2.38 Å, Zr–Se 5.5 per nm² at 2.56–2.67 Å, Zr–Pd 11.0 per nm² at 2.81–3.04 Å", "structure": {"cell_A": [[5.315, 0.0, 0.0], [0.0, 10.298, 0.0], [0.0, 0.0, 40.32]], "symbols": "Pd Se Pd Pd Pd Se Se Pd Pd Se Pd Pd Se Pd Pd Pd Se Se Pd Pd Se Pd Pd Se Pd Pd Pd Se Se Pd Pd Se Pd Pd Se Pd Pd Pd Se Se Pd Pd Se Pd Si Si Zr Si Si Zr Si Si Zr Si Si Zr Si Si Zr Si Si Zr Si Si Zr Si Si Zr Si Si Zr Si Si Zr Si Si Zr Si Si Zr Si Si Zr Si Si Zr Si Si Zr Si Si Zr", "substrate_atoms": 44, "positions_from_the_learned_potential_A": [[0.59, 9.47, 6.77], [0.9, 3.11, 6.67], [4.51, 1.49, 7.16], [2.62, 7.51, 7.54], [0.78, 5.2, 7.96], [3.55, 5.25, 7.85], [2.71, 10.17, 7.62], [2.58, 2.92, 8.4], [4.42, 9.0, 8.91], [0.87, 7.42, 9.22], [0.94, 0.86, 9.14], [4.38, 5.98, 10.09], [4.32, 2.2, 10.05], [0.8, 3.75, 10.45], [2.64, 8.03, 10.79], [4.4, 0.04, 11.37], [1.76, 0.05, 11.34], [2.58, 5.06, 11.4], [2.69, 2.33, 11.95], [0.86, 6.51, 12.23], [4.34, 8.03, 12.56], [4.52, 4.3, 12.66], [0.79, 9.45, 13.52], [0.98, 2.88, 13.61], [4.45, 1.37, 13.95], [2.62, 7.48, 14.23], [0.85, 5.15, 14.86], [3.47, 5.07, 14.85], [2.52, 0.19, 14.95], [2.52, 2.82, 15.56], [4.45, 9.07, 15.5], [0.85, 7.44, 15.9], [0.51, 1.02, 16.3], [4.16, 6.25, 16.88], [4.07, 2.32, 17.44], [0.52, 3.91, 17.54], [2.49, 8.78, 17.26], [4.34, 0.29, 19.49], [1.51, 0.39, 18.57], [2.23, 5.34, 18.45], [2.09, 2.72, 19.48], [1.66, 7.79, 19.62], [4.5, 8.01, 18.63], [4.63, 5.3, 19.59], [3.17, 6.62, 33.64], [3.16, 4.04, 33.65], [4.49, 5.33, 31.48], [1.83, 5.33, 30.73], [0.51, 6.61, 29.19], [3.16, 6.61, 28.39], [4.5, 7.89, 26.26], [4.5, 5.32, 26.26], [3.19, 4.03, 24.12], [3.15, 6.6, 23.35], [4.54, 5.33, 21.9], [4.4, 7.92, 21.18], [3.17, 1.47, 33.64], [3.16, 9.19, 33.65], [4.49, 0.18, 31.48], [1.83, 0.18, 30.73], [0.51, 1.46, 29.19], [3.16, 1.46, 28.39], [4.5, 2.74, 26.26], [4.5, 0.17, 26.26], [3.14, 9.19, 24.14], [3.18, 1.47, 23.33], [4.45, 0.2, 21.84], [4.61, 2.76, 21.0], [0.51, 4.04, 33.64], [0.5, 1.46, 33.65], [1.83, 2.75, 31.48], [4.49, 2.75, 30.73], [3.16, 4.03, 29.19], [0.51, 4.03, 28.39], [1.84, 5.32, 26.26], [1.84, 2.75, 26.26], [0.51, 1.47, 24.13], [0.55, 4.02, 23.3], [1.91, 2.75, 21.82], [1.92, 5.3, 21.07], [0.51, 9.19, 33.64], [0.5, 6.61, 33.65], [1.83, 7.9, 31.48], [4.49, 7.9, 30.73], [3.16, 9.18, 29.19], [0.51, 9.18, 28.39], [1.84, 0.17, 26.26], [1.84, 7.9, 26.26], [0.5, 6.6, 24.14], [0.46, 9.2, 23.36], [1.77, 7.88, 21.93], [1.76, 0.16, 21.11]], "relaxed_positions_A": [[0.59, 9.47, 6.77], [0.9, 3.11, 6.67], [4.51, 1.49, 7.16], [2.62, 7.51, 7.54], [0.78, 5.2, 7.96], [3.55, 5.25, 7.85], [2.71, 10.17, 7.62], [2.58, 2.92, 8.4], [4.42, 9.0, 8.91], [0.87, 7.42, 9.22], [0.94, 0.86, 9.14], [4.38, 5.98, 10.09], [4.32, 2.2, 10.05], [0.8, 3.75, 10.45], [2.64, 8.03, 10.79], [4.4, 0.04, 11.37], [1.76, 0.05, 11.34], [2.58, 5.06, 11.4], [2.69, 2.33, 11.95], [0.86, 6.51, 12.23], [4.34, 8.03, 12.56], [4.52, 4.3, 12.66], [0.79, 9.45, 13.52], [0.98, 2.88, 13.61], [4.45, 1.37, 13.95], [2.62, 7.48, 14.23], [0.85, 5.17, 14.85], [3.5, 5.09, 14.87], [2.55, 0.13, 14.93], [2.53, 2.84, 15.53], [4.48, 9.0, 15.52], [0.94, 7.43, 15.95], [0.56, 1.0, 16.26], [4.18, 6.32, 16.91], [4.13, 2.37, 17.36], [0.58, 3.98, 17.5], [2.54, 8.96, 17.35], [4.24, 0.38, 19.45], [1.43, 0.49, 18.59], [2.27, 5.41, 18.45], [2.05, 2.78, 19.5], [1.67, 7.81, 19.61], [4.56, 8.06, 18.61], [4.57, 5.15, 19.58], [3.13, 6.62, 33.7], [3.12, 4.04, 33.7], [4.45, 5.33, 31.53], [1.8, 5.33, 30.79], [0.47, 6.61, 29.24], [3.13, 6.61, 28.45], [4.46, 7.89, 26.31], [4.46, 5.32, 26.32], [3.15, 4.03, 24.17], [3.13, 6.6, 23.37], [4.5, 5.33, 21.89], [4.41, 7.9, 21.16], [3.13, 1.47, 33.7], [3.12, 9.18, 33.7], [4.45, 0.18, 31.53], [1.8, 0.18, 30.79], [0.47, 1.46, 29.24], [3.13, 1.46, 28.45], [4.46, 2.74, 26.31], [4.46, 0.17, 26.32], [3.11, 9.18, 24.18], [3.13, 1.46, 23.34], [4.39, 0.17, 21.81], [4.52, 2.76, 21.06], [0.48, 4.04, 33.7], [0.47, 1.46, 33.7], [1.8, 2.75, 31.53], [4.45, 2.75, 30.79], [3.13, 4.03, 29.24], [0.47, 4.03, 28.45], [1.8, 5.32, 26.31], [1.8, 2.75, 26.32], [0.47, 1.46, 24.17], [0.51, 4.02, 23.34], [1.85, 2.75, 21.83], [1.86, 5.32, 21.09], [0.48, 9.19, 33.7], [0.47, 6.61, 33.7], [1.8, 7.9, 31.53], [4.45, 7.9, 30.79], [3.13, 9.18, 29.24], [0.47, 9.18, 28.45], [1.8, 0.17, 26.31], [1.8, 7.9, 26.32], [0.47, 6.6, 24.18], [0.43, 9.19, 23.37], [1.76, 7.89, 21.9], [1.71, 0.17, 21.12]], "largest_force_eV_per_A": 0.069}, "notes_on_the_results": {"warnings": ["The joined cell has rearranged, moving an atom of Pd in Pd₇Se₄ by 1.6 Å, and another search could end elsewhere.", "Alone, the slab of Pd₇Se₄ has rearranged, moving an atom of Se by 2.0 Å. Its bare levels are that slab's, and the work is measured against it.", "Alone, the slab of ZrSi₂ has rearranged, moving an atom of Si by 1.3 Å. Its bare levels are that slab's, and the work is measured against it."]}, "run_times": ["structure search with the learned potential PET-MAD and D3 (92 atoms): 234 s on 16 vCPUs (AMD EPYC).", "r²SCAN+rVV10 relaxation of a slab in our DFT code, 7 runs (44 to 92 atoms): 59 to 265 s each on 16 vCPUs (AMD EPYC, Intel Xeon).", "r²SCAN+rVV10 single point of a slab in our DFT code, 7 runs (44 to 92 atoms): 44 to 416 s each on 16 vCPUs (AMD EPYC, Intel Xeon)."]}